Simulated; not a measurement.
{"formula": "Cu3Zn", "space_group": "Pm-3m", "property": "relaxed structure and formation energy", "method": {"name": "r²SCAN", "program": "dft", "known_error": "On alloys and other crystals with few anions or none in our tests, it missed measured formation enthalpies by 0.05 eV per atom and volumes by 1.5% on average. Its competing phases and elements may have used one too. Put on one zero, their energies agreed within 0.13 meV per atom in nine of ten, but about one magnetic run in fifty ended in another state."}, "notes": ["A learned potential took the relaxation's first steps, and DFT finished it. No distortion of lower symmetry was looked for, except any that an order of spins or orbitals brings, so the crystal may be unstable against one.", "The hull is built from a list of measured and predicted phases of these elements, in the same method. Most of those were relaxed by a learned potential and then loosely by DFT, which in a few left the potential's cell as it was.", "In our tests the cohesive energies of 22 transition metals missed by 0.4 eV per atom on average, and a compound carries its elements' errors in proportion.", "The states at the Fermi level are averaged over about 0.1 eV.", "The formation energy is relative to fcc Cu and hcp Zn."], "structure": {"cell": {"a": 3.625}, "sites": [["Cu", "3c", 0, 0.5, 0.5], ["Zn", "1a", 0, 0, 0]], "relaxed_in": "r²SCAN", "before_relaxation": {"source": "a calculated one from the Alexandria database", "space_group": "Pm-3m", "cell": {"a": 3.674}, "sites": [["Cu", "3c", 0, 0.5, 0.5], ["Zn", "1a", 0, 0, 0]]}}, "values": {"formation_energy_eV_per_atom": -0.076, "energy_above_hull_meV_per_atom": 0, "cohesive_energy_eV_per_atom": 3.36, "band_gap_eV": 0.0, "states_at_fermi_level_per_eV_per_atom": 0.28, "unenhanced_sommerfeld_coefficient_mJ_per_K2_per_mol_of_atoms": 0.66, "density_g_per_cm3": 8.93, "volume_Å3_per_atom": 11.9, "magnetic_order": "none", "dimensions_of_bonding": 3, "is_polar": false, "nearest_neighbours_Å": {"Cu–Cu": 2.56, "Cu–Zn": 2.56}, "neighbours": {"Cu": "8 Cu at 2.56 Å and 4 Zn at 2.56 Å [cuboctahedron]", "Zn": "12 Cu at 2.56 Å [cuboctahedron]"}, "shortest_distances_of_other_pairs_Å": {"Zn–Zn": 3.62}, "lowest_mixture_of_other_formulas": [{"formula": "Cu8Zn3", "space_group": "C2/m", "share_of_atoms": 0.733, "formation_energy_eV_per_atom": -0.076, "structure_is_from": "Alexandria"}, {"formula": "Cu13Zn3", "space_group": "P-6m2", "share_of_atoms": 0.267, "formation_energy_eV_per_atom": -0.055, "structure_is_from": "Alexandria"}], "energy_above_that_mixture_meV_per_atom": -5}, "measured": ["Measured on Cu3Zn (phase not stated): formation enthalpy -30.1 kJ/mol (298 K)."], "notes_on_the_results": {"notes": ["Another structure of this formula, one built by analogy with a form of Au₃Zn, in space group I4/mmm, is level with the crystal, and has nearly the same volume.", "The relaxed crystal is itself among the listed phases, one built by analogy with a form of Ag₃Zn.", "No lower state came from starting with parallel spins."]}, "run_times": {"relaxation_and_ground_state": ["The learned potential PET-MAD, first guess at the structure, which DFT may not use (4 atoms): 16 s on 4 vCPUs (AMD EPYC).", "r²SCAN single point, 4 runs (4 atoms): from 4 s (686 k-points, light settings) to 7 s (686 k-points, spin-polarised, light settings) on 4 vCPUs, summing to 23 s.", "r²SCAN relaxation, 2 runs (4 atoms, 5 steps): 8 s (864 k-points) and 16 s (4,394 k-points) on 4 vCPUs.", "r²SCAN single point with band energies (4 atoms, 11×11×11 k-mesh, bands at 176 k-points): 8 s on 4 vCPUs (AMD EPYC).", "Together these used 4.7 vCPU-minutes."]}}